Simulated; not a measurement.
{"formula": "Cr2Ni3Rh4", "space_group": "C2/m", "property": "Bader charges", "method": {"name": "r²SCAN, with Bader's analysis of the density", "program": "our DFT code", "known_error": "In our tests on over 100 crystals, our DFT code's and VASP's mean charges of an element differed by 0.01 e in the median, and by about 0.3 e at most, in perchlorates, where our DFT code's match a calculation with all the electrons."}, "notes": ["A Bader charge is not an oxidation state: in a salt it's usually smaller, and in an alloy it also counts how the atoms share the space.", "Our own script averages the atoms' charges, and gives any maximum of the density on a bond between two like atoms of a non-metal or metalloid to those atoms.", "Electrons between the atoms, as in an electride, count as an atom's unless the density has a maximum there.", "The remaining notes are on the crystal's structure and ground state.", "r²SCAN puts the magnetic metals Cr, Fe and Co too low in energy beside many of their compounds, so one that has been made can seem unstable, most of all where that element is among its competing phases.", "r²SCAN can give a metal moments that are too large, or that the real one lacks, and can choose the wrong order."], "structure": {"cell": {"a": 8.166, "b": 3.726, "c": 7.836, "beta": 107.01}, "sites": [["Cr", "4i", 0.333, 0, 0.781], ["Ni", "2a", 0, 0, 0], ["Ni", "4i", 0.3356, 0, 0.4484], ["Rh", "4i", 0.007, 0, 0.3391], ["Rh", "4i", 0.3361, 0, 0.1129]], "relaxed_in": "r²SCAN", "starting_structure": "a calculated one from the Alexandria database"}, "values": {"mean_charges_e": {"Cr": 0.96, "Ni": -0.01, "Rh": -0.47}, "mean_basin_volumes_Å3": {"Cr": 9.7, "Ni": 11.2, "Rh": 15.2}}, "ground_state": {"method": "r²SCAN", "program": "our DFT code", "energy_above_hull_meV_per_atom": 57, "magnetic_order": "ferrimagnetic"}, "run_times": {"this_property": ["Our DFT code, r²SCAN single point with Bader charges (9 atoms, 768 k-points, spin-polarised): 60 s on 16 vCPUs (AMD EPYC)."]}}